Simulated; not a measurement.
{"formula": "AgGaSiS4", "space_group": "I-4", "property": "point defect", "of": {"defect": "Si vacancy"}, "method": {"name": "r²SCAN supercell at one k-point, searched from several starting structures in PBEsol, corrected for its size, and set against HSE06's band edges", "program": "VASP 6.6.1, with our DFT code for the band edges and the permittivity, and pydefect 0.10.1 for the correction"}, "notes": ["Charges from +2 to −4 were calculated, in a supercell of 56 atoms whose images lie 11.5 Å apart. There, at one mean-value k-point, away from Γ, VASP relaxed 42 defect structures with PBEsol, and then, with r²SCAN, the best at each charge that the defect held. A relaxation stops, often at its first step in the second functional, once it is predicted to gain under 4 meV more in the first or 8 meV in the second, and that gain is counted. One that runs out of steps may have up to 50 meV left. The size correction (after Kumagai and Oba) uses a static permittivity of 8.1 to 8.2 by axis.", "The remaining notes are on the crystal's structure and ground state.", "r²SCAN puts Cu's and Ag's filled d levels too high, so such a compound's gap is typically 0.6 to 1.1 eV too narrow, and can close."], "caution": "Some of these results are doubtful; see the notes after them.", "structure": {"cell": {"a": 5.735, "c": 9.425}, "sites": [["Ag", "2a", 0, 0, 0], ["Ga", "2b", 0, 0, 0.5], ["Si", "2c", 0, 0.5, 0.25], ["S", "8g", 0.2093, 0.253, 0.3617]], "relaxed_in": "r²SCAN", "starting_structure": "a calculated one from the Alexandria database"}, "values": {"host_band_gap_eV": 3.56, "stable_charges": [2, 0, -2, -4], "further_charges_may_be_stable": true, "transition_levels": [{"charges": "+2/0", "above_valence_band_eV": 0.68, "below_conduction_band_eV": 2.88}, {"charges": "0/-2", "above_valence_band_eV": 2.14, "below_conduction_band_eV": 1.42}, {"charges": "-2/-4", "above_valence_band_eV": 2.94, "below_conduction_band_eV": 0.61}], "formation_energy_with_fermi_level_at_valence_band_top_eV": {"+2": 0.8, "+1": 1.57, "0": 2.16, "-1": 4.46, "-2": 6.45, "-3": 9.42, "-4": 12.33}, "formation_energy_with_fermi_level_in_mid_gap_eV": 2.16, "growth_for_these_energies": {"favours_the_defect": "most", "chemical_potentials_from_elements_at_0_K_eV": {"Si": -2.28}, "in_equilibrium_with": ["elemental S", "solid SiS₂ from the Materials Project"]}, "opposite_growth": {"chemical_potentials_from_elements_at_0_K_eV": {"Si": -0.32}, "in_equilibrium_with": ["elemental Ag", "solid SiS₂ from the Materials Project", "solid AgGaS₂ from the Materials Project", "solid GaS from the Materials Project"], "adds_to_formation_energy_eV": 1.96}}, "ground_state": {"method": "r²SCAN", "program": "our DFT code", "energy_above_hull_meV_per_atom": 0, "magnetic_order": "none"}, "notes_on_the_results": {"notes": ["Aligned by the mean electrostatic potential, HSE06's valence-band top lies 0.53 eV below r²SCAN's, and its conduction-band bottom 0.21 eV above r²SCAN's, whose gap is 2.82 eV with the supercell's settings. Unless it is said below, a deep level stays put while those edges move, so its depth changes by that edge's shift.", "The level (+2/0) takes more than one electron at once, but there the charge +1 lies 0.09 eV higher, so near that a negative U isn't shown. The level (0/−2) takes more than one electron at once (negative U), and there the charge −1 lies 0.15 eV higher. The level (−2/−4) takes more than one electron at once, but there the charge −3 lies 0.03 eV higher, so near that a negative U isn't shown.", "At a charge of −4, its 4 nearest S (at first 2.13 Å away) move about 0.25 Å outwards. At a charge of −2, its 4 nearest S (at first 2.13 Å away) move by up to 0.4 Å outwards and 0.6 Å inwards, and two S have formed a bond of 2.10 Å. At a charge of 0, its 4 nearest S (at first 2.13 Å away) move about 0.35 Å inwards, and 4 atoms have between them formed 2 S–S bonds of 2.09 Å. At a charge of +2, one S atom nearby moves 2.1 Å, into the empty site, and then has 3 S at 2.07 to 2.10 Å.", "At a charge of −2 the defect can capture a hole from the valence-band top, which frees 1.99 eV. Its luminescence isn't settled, since the run at a charge of −1 with the atoms held didn't finish. This capture is at the level (−1/−2), 1.99 eV above the valence-band top and 1.57 eV below the conduction-band bottom. That isn't among the levels above, since the state at a charge of −1 misses being stable by 0.15 eV where it comes nearest. In that state, with one unpaired electron and 89% of the atoms' spin on two S, its 4 nearest S (at first 2.13 Å away) move about 0.3 Å inwards, and two S have formed a bond of 2.10 Å.", "At a charge of −2 or above, the vacancy's holes can bond the anions around it in many ways. So further starting structures brought those anions together, or moved one towards the empty site. The most promising new structures, if any, were also relaxed in r²SCAN, and count where it finds them clearly lower. A still lower one isn't ruled out. Not every starting structure settled in the search for a distortion that traps a hole at a charge of −4, so a lower state at a charge of −3 may have been missed.", "These further numbers aren't settled. At a charge of −3 the search for a trapped hole found one that is bound by 3.35 eV, but without the hole that structure relaxes in PBEsol to 0.61 eV below the counted one at −4.", "With the Fermi level at the conduction-band bottom, Ga on Si's site and a distant vacancy of Ga together cost 2.9 eV less, so there this vacancy may turn into such a pair.", "With the Fermi level less than 0.47 eV below the conduction-band bottom its energy is below zero, so it would form until it had pushed the Fermi level back.", "The size correction reaches 4.2 eV, so the energy at a charge of −3 and −4 is less sure. At a charge of +2 it has in effect become S on Si's site beside a vacancy of S. No barrier to that change was calculated, so a plain vacancy may persist, with other levels. Only the nearest neighbours are listed, so longer bonds may be left out. HSE06 often makes so wide a gap too narrow, by a few tenths of an eV or, in the widest, by over 2 eV, so levels may lie further from one edge or both than is given, and one just inside the true gap may be missed. The edges' error also passes into the formation energies of charged states, and of those with a shallow or localised carrier."], "on_the_method": {"known_error": "This sort of defect wasn't checked systematically, but donors' levels deeper than 0.1 eV were 0.4 eV from measured ones on average, and anion vacancies' 0.6 eV; formation energies were 0.5 eV off for Schottky and Frenkel pairs, nearly all in halides, and a like calculation of neutral oxygen vacancies was 0.8 eV off."}}, "run_times": {"this_property": ["Our DFT code, r²SCAN single point (7 atoms, 4×4×4 k-mesh): 6 s on 4 vCPUs (AMD EPYC).", "Our DFT code, HSE06 single point with band energies (7 atoms, 4×4×4 k-mesh, bands at 3 k-points): 27 s on 16 vCPUs (AMD EPYC).", "Our DFT code, r²SCAN single point with band energies (7 atoms, 5×5×5 k-mesh, bands at 4 k-points): 7 s on 4 vCPUs (AMD EPYC).", "Our DFT code, r²SCAN DFPT Γ-point phonons, permittivity and Born charges with their ground state (7 atoms, 4×4×4 k-mesh, further k-points of its own for the field's response): 15 s on 16 vCPUs (AMD EPYC).", "pydefect, finite-size charge corrections, 49 runs: 2 to 3 s each on 4 vCPUs, summing to 1.8 min.", "Its runs, timed or not, include those on the perfect crystal, and any on an element, but not those behind its hull of competing phases."]}}